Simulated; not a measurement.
{"material": "amorphous SiO₂/largely crystalline HfO₂ with an oxide layer of 75% W and 25% Pb", "family": "dipole layers between amorphous silica and largely crystalline hafnia", "design": {"dopant": "Pb", "codopant": "W", "share": 75}, "added_cations_1e14_per_cm2": {"Pb": 1.81, "W": 5.44}, "method": "Learned potentials made this structure. NEP89 quenched the two films, and PET-MAD relaxed them, and then, with every mass set to 25 u, melted the middle of the stack at 5000 K, held it at 3200 K for 4.5 ps, cooled it to 1400 K in 9 ps and then to 100 K, and relaxed it. r²SCAN at 500 eV (PAW, Γ point, dipole correction) then relaxed it for up to 12 steps, towards 0.12 eV/Å. Atoms tagged 0 stayed where the potentials put them, and those tagged 2 moved as one body. The undoped stacks' and crystalline oxides' values were calculated beforehand in the DFT code, with the same PAW files. A threshold shift is the vacuum step of a blank, which is the same stack with a layer of HfO₂, less this stack's.", "check_against_measurements": "This method missed its check: for six elements, differences between mean shifts were 0.32 V off, where 0.25 was allowed and predicting no change gives 0.44. That supports a large change's direction, and not its size. The other quantities are unchecked. No measured shift was compared for Pb. No measured shift was compared for W.", "limits": "There is no silicon channel, gate metal or fixed charge, and the layer was put at the interface by hand. The potentials have no explicit long-range electrostatics. PET-MAD's energies favour large dipoles more than r²SCAN's do, so it probably exaggerates differences between layers. The slab's free faces can set its gap. The melt's height is fixed by an assumed volume for each oxide, which the added thickness mostly repeats.", "note": "This is one small glass. Its step scatters from glass to glass by 0.6 to 1.2 V, depending on the layer, so only the mean of many is a prediction. A state's shares are as the DFT code divides it among the atoms, and another division would give other shares.", "zero_of_the_shifts": "The blank only adds HfO₂ to HfO₂, which should shift nothing, yet its vacuum step lies 0.26 ± 0.05 V from that of the stack with no layer, for an unknown cause. So the zero of these shifts is unsure by about that much, and those from the blank were mostly more negative than the measured ones.", "threshold_shift_of_all_cells_V": {"mean": -0.523, "standard_error": 0.065, "cells": 128, "mean_from_the_stack_with_no_layer": -0.258}, "r2SCAN": {"vacuum_step_hafnia_less_silica_eV": -1.555, "slab_gap_eV": 2.888, "highest_filled_state_shares": {"O": 0.89, "Si": 0.0, "Hf": 0.04, "W": 0.01, "Pb": 0.05}, "lowest_empty_state_shares": {"O": 0.37, "Si": 0.0, "Hf": 0.05, "W": 0.57, "Pb": 0.0}, "threshold_shift_V": 0.185, "largest_force_left_eV_per_angstrom": 0.197, "dopants": {"Pb": {"effective_coordination_number": 4.3, "oxygen_bond_angstrom": 2.43, "share_of_its_oxygens_on_Si": 0.27, "share_of_its_oxygens_on_Hf": 0.55}, "W": {"effective_coordination_number": 4.76, "oxygen_bond_angstrom": 1.858, "share_of_its_oxygens_on_Si": 0.18, "share_of_its_oxygens_on_Hf": 0.57}}, "Si_O_Si_bridges": 44, "oxygens_on_one_Si": 8, "O_O_bonds": 0}, "structure_from_the_learned_potentials": {"cell_angstrom": [10.5, 10.5, 31.0], "elements": "O O Si O O O O Si Si O O Si O O O Si O O Si Si Si O O Si O O O Si O O Si Si O O O O O Si Si O O O Si Si O O Si O O Si O O O O O O O O O Si O Si Si O O O O Si Si O O Si Hf O O O Hf Hf O O O Hf O Hf O Hf Hf O O Hf Hf O O O O Hf O O O O Hf Hf O Hf Hf O O O O O O O O O Hf Hf Hf Hf O O O O O Hf O O Hf O O O O Hf O O O Hf Hf O O O Hf O O O O O O O O O O W O W Pb O W W O O O O O O W O W O O O Pb O", "tags": "1000101110101100011011011111001100111011010100010001010111100101000010001122121211112122222221222112121221121122111212221221111111121222112212211111111111111111111111111111", "positions_angstrom": [[9.077, 1.218, 11.398], [0.514, 7.755, 8.284], [7.578, 5.099, 6.322], [5.448, 2.96, 7.676], [0.105, 9.703, 10.676], [6.96, 9.418, 6.105], [1.953, 8.052, 11.495], [8.626, 2.745, 11.711], [3.469, 0.037, 9.686], [1.35, 4.02, 5.738], [4.291, 1.561, 14.931], [0.034, 3.964, 6.722], [2.678, 0.066, 11.133], [5.426, 9.62, 14.039], [3.249, 5.728, 5.968], [6.077, 6.374, 8.576], [7.47, 6.648, 5.748], [9.913, 6.232, 10.075], [9.272, 0.028, 10.305], [3.808, 7.034, 6.732], [5.674, 3.502, 11.483], [7.139, 2.922, 11.068], [5.039, 7.69, 5.903], [8.438, 2.141, 14.667], [1.062, 5.606, 12.006], [7.995, 9.529, 10.074], [5.189, 2.666, 12.803], [5.272, 6.355, 11.537], [6.71, 7.757, 8.009], [0.316, 5.029, 7.914], [6.431, 10.06, 9.9], [5.567, 2.397, 14.369], [4.504, 6.445, 8.106], [2.979, 3.756, 7.809], [6.941, 1.513, 14.49], [4.843, 9.645, 9.676], [9.604, 3.922, 11.178], [4.164, 3.02, 8.633], [10.004, 5.465, 11.512], [2.501, 7.342, 15.8], [4.05, 3.232, 5.485], [2.004, 6.12, 9.632], [5.555, 2.891, 6.07], [1.446, 9.572, 11.576], [9.461, 0.794, 8.916], [3.743, 1.508, 9.042], [9.966, 0.881, 7.386], [6.245, 10.282, 11.56], [0.534, 10.145, 7.074], [2.902, 4.169, 6.218], [2.411, 9.718, 8.813], [6.088, 6.426, 10.143], [6.595, 4.036, 5.558], [5.861, 4.978, 12.114], [0.008, 2.388, 7.11], [7.752, 8.606, 13.161], [5.54, 7.747, 12.256], [3.685, 6.109, 11.55], [0.926, 9.871, 13.097], [0.559, 6.25, 8.924], [9.084, 4.483, 6.156], [6.232, 9.152, 12.752], [1.488, 8.949, 7.728], [4.71, 3.569, 10.13], [8.576, 0.774, 6.576], [6.12, 1.372, 5.895], [6.996, 5.216, 7.857], [7.029, 0.372, 6.831], [2.179, 6.482, 11.209], [2.605, 8.134, 6.842], [6.599, 0.377, 8.455], [6.583, 7.89, 6.384], [3.765, 4.103, 18.406], [3.254, 9.081, 21.885], [6.501, 5.556, 25.507], [1.582, 0.308, 23.701], [4.16, 3.61, 21.444], [2.693, 9.055, 23.983], [6.909, 5.832, 14.267], [9.359, 3.806, 23.502], [2.934, 2.015, 21.948], [8.587, 7.305, 17.186], [5.503, 2.082, 21.816], [9.41, 3.718, 21.34], [4.059, 2.058, 25.471], [6.986, 3.818, 17.01], [0.107, 0.304, 25.088], [4.112, 0.308, 23.507], [9.308, 2.057, 25.462], [2.696, 2.057, 23.992], [7.943, 5.555, 23.979], [9.306, 5.56, 25.458], [6.503, 9.051, 25.507], [3.165, 7.84, 19.848], [1.25, 2.056, 25.515], [5.358, 0.302, 25.092], [4.11, 3.805, 23.508], [0.803, 7.172, 20.124], [2.706, 0.167, 20.019], [6.829, 3.803, 23.7], [4.24, 7.167, 21.34], [5.356, 7.302, 25.085], [0.154, 10.021, 19.543], [5.357, 3.804, 25.093], [7.945, 2.054, 23.985], [8.15, 5.701, 21.766], [5.292, 5.316, 21.045], [1.58, 3.806, 23.702], [0.019, 4.384, 19.513], [7.967, 9.089, 18.023], [9.357, 7.304, 23.496], [6.829, 0.304, 23.698], [0.608, 9.133, 21.68], [2.826, 5.661, 21.728], [6.754, 1.954, 20.146], [0.104, 3.805, 25.09], [7.311, 9.11, 19.927], [2.693, 5.557, 23.985], [1.249, 5.558, 25.509], [9.361, 0.309, 23.5], [8.543, 3.094, 15.952], [4.107, 7.303, 23.501], [6.502, 2.052, 25.511], [4.158, 0.491, 21.438], [8.177, 2.027, 21.875], [7.82, 5.598, 17.791], [9.761, 0.397, 21.342], [4.793, 2.811, 19.619], [8.711, 2.96, 13.309], [0.201, 5.396, 21.728], [8.295, 0.517, 19.881], [0.104, 7.305, 25.082], [8.36, 9.009, 21.714], [1.576, 7.306, 23.69], [4.06, 9.053, 25.457], [7.943, 9.054, 23.977], [6.978, 5.705, 19.865], [5.965, 7.613, 20.307], [6.827, 7.305, 23.69], [1.251, 9.052, 25.507], [9.655, 7.219, 21.414], [9.308, 9.056, 25.453], [4.058, 5.558, 25.463], [0.112, 2.132, 21.147], [2.545, 10.191, 15.172], [2.371, 5.665, 18.553], [3.217, 2.88, 17.004], [7.341, 7.914, 15.705], [0.094, 6.996, 17.544], [9.506, 0.898, 14.831], [7.748, 3.817, 20.066], [8.145, 6.986, 14.089], [5.535, 4.954, 18.253], [1.4, 5.326, 20.096], [9.353, 0.569, 17.742], [1.248, 1.209, 16.459], [1.246, 8.101, 16.736], [0.848, 0.483, 14.596], [9.43, 6.668, 15.322], [2.581, 3.809, 20.109], [6.95, 2.209, 18.1], [5.753, 3.59, 15.46], [0.142, 9.235, 15.862], [1.384, 1.913, 13.859], [1.79, 9.133, 20.152], [1.93, 8.997, 18.119], [3.164, 1.143, 16.316], [4.081, 0.194, 17.423], [8.475, 7.221, 19.711], [9.059, 6.2, 12.6], [5.096, 8.595, 15.874], [5.787, 10.465, 20.283]]}, "structure_after_r2SCAN": {"cell_angstrom": [10.5, 10.5, 31.0], "elements": "O O Si O O O O Si Si O O Si O O O Si O O Si Si Si O O Si O O O Si O O Si Si O O O O O Si Si O O O Si Si O O Si O O Si O O O O O O O O O Si O Si Si O O O O Si Si O O Si Hf O O O Hf Hf O O O Hf O Hf O Hf Hf O O Hf Hf O O O O Hf O O O O Hf Hf O Hf Hf O O O O O O O O O Hf Hf Hf Hf O O O O O Hf O O Hf O O O O Hf O O O Hf Hf O O O Hf O O O O O O O O O O W O W Pb O W W O O O O O O W O W O O O Pb O", "tags": "1000101110101100011011011111001100111011010100010001010111100101000010001122121211112122222221222112121221121122111212221221111111121222112212211111111111111111111111111111", "positions_angstrom": [[9.01, 1.189, 11.353], [0.514, 7.755, 8.284], [7.578, 5.099, 6.322], [5.448, 2.96, 7.676], [0.116, 9.697, 10.677], [6.96, 9.418, 6.105], [1.956, 8.011, 11.483], [8.592, 2.745, 11.524], [3.477, 0.029, 9.681], [1.35, 4.02, 5.738], [4.179, 1.663, 14.681], [0.034, 3.964, 6.722], [2.696, 0.029, 11.134], [5.545, 9.644, 14.048], [3.249, 5.728, 5.968], [6.077, 6.374, 8.576], [7.47, 6.648, 5.748], [9.909, 6.236, 10.07], [9.272, -0.012, 10.28], [3.808, 7.034, 6.732], [5.712, 3.545, 11.381], [7.138, 2.979, 10.83], [5.039, 7.69, 5.903], [8.378, 2.263, 14.477], [1.045, 5.56, 11.99], [8.011, 9.483, 10.018], [5.246, 2.656, 12.656], [5.252, 6.344, 11.546], [6.71, 7.757, 8.009], [0.316, 5.029, 7.914], [6.445, 10.018, 9.875], [5.54, 2.476, 14.247], [4.504, 6.445, 8.106], [2.979, 3.756, 7.809], [6.895, 1.589, 14.463], [4.847, 9.636, 9.652], [9.664, 3.857, 11.028], [4.164, 3.02, 8.633], [10.004, 5.394, 11.458], [2.671, 7.606, 15.548], [4.05, 3.232, 5.485], [2.001, 6.1, 9.629], [5.555, 2.891, 6.07], [1.463, 9.537, 11.57], [9.461, 0.794, 8.916], [3.743, 1.508, 9.042], [9.966, 0.881, 7.386], [6.277, 10.194, 11.536], [0.534, 10.145, 7.074], [2.902, 4.169, 6.218], [2.411, 9.718, 8.813], [6.056, 6.472, 10.147], [6.595, 4.036, 5.558], [5.919, 4.989, 12.106], [0.008, 2.388, 7.11], [7.768, 8.442, 13.04], [5.462, 7.709, 12.334], [3.675, 6.037, 11.563], [0.952, 9.819, 13.096], [0.559, 6.25, 8.924], [9.084, 4.483, 6.156], [6.264, 9.084, 12.744], [1.488, 8.949, 7.728], [4.69, 3.637, 10.09], [8.576, 0.774, 6.576], [6.12, 1.372, 5.895], [6.996, 5.216, 7.857], [7.029, 0.372, 6.831], [2.176, 6.438, 11.209], [2.605, 8.134, 6.842], [6.599, 0.377, 8.455], [6.583, 7.89, 6.384], [3.94, 4.37, 18.077], [3.534, 9.522, 21.592], [6.795, 6.002, 25.219], [1.876, 0.754, 23.413], [4.433, 4.055, 21.153], [2.987, 9.501, 23.695], [7.266, 5.605, 14.691], [9.652, 4.252, 23.214], [3.206, 2.457, 21.666], [8.89, 7.732, 17.035], [5.778, 2.546, 21.524], [9.704, 4.142, 21.065], [4.352, 2.504, 25.183], [7.107, 4.312, 16.583], [0.4, 0.75, 24.8], [4.406, 0.754, 23.219], [9.601, 2.503, 25.174], [2.99, 2.503, 23.704], [8.236, 6.001, 23.691], [9.599, 6.006, 25.17], [6.796, 9.497, 25.219], [3.43, 8.257, 19.561], [1.543, 2.502, 25.227], [5.651, 0.748, 24.804], [4.403, 4.251, 23.22], [1.075, 7.612, 19.837], [2.943, 0.59, 19.726], [7.122, 4.249, 23.412], [4.512, 7.607, 21.039], [5.65, 7.748, 24.797], [0.392, 10.427, 19.29], [5.65, 4.25, 24.805], [8.238, 2.5, 23.697], [8.425, 6.187, 21.47], [5.542, 5.74, 20.688], [1.873, 4.252, 23.414], [0.282, 4.832, 19.23], [8.119, 9.507, 17.73], [9.65, 7.75, 23.208], [7.123, 0.75, 23.41], [0.904, 9.558, 21.44], [3.1, 6.111, 21.44], [7.013, 2.407, 19.831], [0.398, 4.251, 24.802], [7.553, 9.559, 19.655], [2.986, 6.003, 23.697], [1.542, 6.004, 25.221], [9.654, 0.755, 23.212], [8.622, 3.267, 15.689], [4.401, 7.749, 23.213], [6.795, 2.498, 25.223], [4.42, 0.945, 21.138], [8.48, 2.446, 21.602], [8.041, 6.0, 17.579], [10.016, 0.842, 21.063], [4.987, 3.17, 19.342], [8.525, 3.053, 13.097], [0.479, 5.832, 21.444], [8.536, 0.948, 19.612], [0.398, 7.751, 24.794], [8.636, 9.443, 21.431], [1.869, 7.752, 23.402], [4.353, 9.499, 25.169], [8.236, 9.5, 23.689], [7.271, 6.128, 19.594], [6.251, 8.039, 20.038], [7.12, 7.751, 23.402], [1.544, 9.498, 25.219], [9.939, 7.662, 21.131], [9.602, 9.502, 25.165], [4.351, 6.004, 25.175], [0.393, 2.561, 20.85], [2.459, 10.22, 15.201], [2.629, 6.017, 18.232], [3.229, 2.952, 16.902], [7.515, 7.993, 15.577], [0.404, 7.318, 17.304], [9.461, 1.026, 14.584], [8.009, 4.26, 19.877], [8.265, 6.92, 14.088], [5.659, 5.285, 17.833], [1.684, 5.763, 19.797], [9.479, 1.047, 17.438], [1.228, 1.48, 16.163], [1.469, 8.483, 16.459], [0.793, 0.612, 14.446], [9.718, 6.918, 15.086], [2.821, 4.23, 19.851], [7.194, 2.772, 17.856], [5.644, 3.682, 15.313], [0.034, 9.445, 15.782], [1.353, 1.914, 13.515], [2.033, 9.557, 19.885], [2.141, 9.383, 17.855], [3.206, 1.27, 16.149], [4.29, 0.378, 17.151], [8.78, 7.676, 19.39], [9.005, 6.032, 12.564], [5.235, 8.663, 15.908], [6.041, 10.904, 20.004]]}, "run_times": ["melt and quench of 2 cells with the learned potential PET-MAD, 64 runs (172 atoms): 2,232 to 5,396 s each on 4 vCPUs (AMD EPYC, Intel Xeon).", "r²SCAN relaxation, 128 runs (172 atoms): 120 to 1,000 s each on 16 vCPUs (AMD EPYC, Intel Xeon).", "HSE06 single point, 4 runs (172 atoms): 479 to 562 s each on 16 vCPUs (AMD EPYC)."]}